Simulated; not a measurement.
{"formula": "C4H12Cu2F4N2O4", "space_group": "C2/c", "property": "band gap and magnetic moments under pressure", "method": {"name": "r²SCAN+rVV10, from cells of slightly less and more volume with the shape and atoms relaxed, at 0 K", "program": "dft", "known_error": "In our tests of r²SCAN on nine mostly stiff crystals without moments, the gap's dE/d ln V was on average 1.0 eV from the measured one and its dE/dP 7 meV per GPa, though a soft crystal's error per GPa can be many times that, and those tests say nothing of a magnet's slopes."}, "notes": ["Its molecules, chains or layers are only weakly bound to one another, so the modulus, and any slope per GPa, is rough.", "The remaining notes are on the crystal's structure and ground state.", "r²SCAN binds monovalent Cu in oxides too weakly against divalent Cu and the metal, by about 0.1 eV for each Cu atom in our test against measurement. So it makes Cu₂O unstable against CuO and Cu, though the real one is stable.", "Without a U, the gap in r²SCAN+rVV10 of a compound with moments on an open d shell can be several times too narrow.", "r²SCAN+rVV10 can choose the wrong magnetic order, or give one to a crystal that really has none."], "caution": "Some of these results are doubtful; see the notes after them.", "values": {"gap_slope_with_pressure_meV_per_GPa": -47.3, "gap_slope_with_log_volume_eV": 0.78, "least_direct_gap_slope_with_log_volume_eV": 0.85, "log_moment_slope_with_log_volume": -0.03, "hydrostatic_bulk_modulus_GPa": 16.4}, "structure": {"cell": {"a": 20.537, "b": 7.503, "c": 6.484, "beta": 95.35}, "sites": [["N", "8f", 0.1848, 0.248, 0.42], ["H", "8f", 0.0408, 0.148, 0.5637], ["H", "8f", 0.0446, 0.3584, 0.5661], ["H", "8f", 0.1046, 0.1457, 0.8899], ["H", "8f", 0.1083, 0.3542, 0.8919], ["H", "8f", 0.1725, 0.0439, 0.6273], ["H", "8f", 0.2089, 0.4522, 0.228], ["Cu", "8f", 0.0804, 0.2506, 0.2339], ["C", "8f", 0.2073, 0.1359, 0.5702], ["C", "8f", 0.2275, 0.3617, 0.3501], ["O", "8f", 0.03, 0.255, 0.4777], ["O", "8f", 0.1223, 0.2475, 0.975], ["F", "8f", 0.0738, 0.0032, 0.7276], ["F", "8f", 0.0804, 0.4956, 0.7254]], "relaxed_in": "r²SCAN+rVV10", "starting_structure": "a measured one, of the deuterated compound, from the Crystallography Open Database"}, "ground_state": {"method": "r²SCAN+rVV10", "program": "dft", "energy_above_hull_meV_per_atom": 156, "band_gap_eV": 1.46, "magnetic_order": "antiferromagnetic"}, "notes_on_the_results": {"notes": ["With 2% less and more volume (steps of 0.02 in ln V), and the shape and atoms relaxed, in the same magnetic order, the pressure changes by +0.35 and −0.31 GPa, which is a bulk modulus of 16.4 GPa. Each 1% of volume changes a by 0.38%, b by 0.07% and c by 0.63%, and the angles too.", "The r²SCAN+rVV10 gap changes by −14 meV when squeezed and by +17 meV when stretched, so dE/d ln V is 0.78 eV and dE/dP is −47.3 meV per GPa.", "The least direct gap changes by −15 meV when squeezed and by +19 meV when stretched, so its dE/d ln V is 0.85 eV and its dE/dP is −51.6 meV per GPa.", "The integral of the spin density's size, which is 0.08 μB per atom, changes by +0.06% when squeezed and by −0.07% when stretched, so d ln m/d ln V is −0.03.", "A slope of under 1 eV in the volume is within the method's error, so even its sign is unsure.", "The remaining notes are on the crystal's structure and ground state.", "Its volume ends 8% smaller than in the measured structure from which it began. The calculation leaves out thermal and zero-point expansion."]}, "run_times": {"this_property": ["r²SCAN+rVV10 relaxation in a fixed cell, 7 runs (56 atoms, 75 k-points, spin-polarised): from 96 s (4 steps) to 3.0 min (8 steps) on 16 vCPUs (AMD EPYC), summing to 15 min.", "r²SCAN+rVV10 single point with band energies, 3 runs (56 atoms, 75 k-points, bands at 43 k-points, spin-polarised): 41 to 54 s each on 16 vCPUs (AMD EPYC), summing to 2.4 min.", "Together these used 4.6 vCPU-hours."]}}